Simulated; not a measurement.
{"formula": "La5Pt2Ag", "space_group": "I4/mcm", "property": "relaxed structure and formation energy", "method": {"name": "r²SCAN", "program": "dft", "known_error": "On alloys and other crystals with few anions or none in our tests, it missed measured formation enthalpies by 0.05 eV per atom and volumes by 1.5% on average. Its competing phases and elements may have used any of our builds. Put on one zero, their energies agreed within 0.13 meV per atom in nine of ten, but about one magnetic run in fifty ended in another state."}, "notes": ["A learned potential took the relaxation's first steps, and DFT finished it. No distortion of lower symmetry was looked for, except any that an order of spins or orbitals brings, so the crystal may be unstable against one.", "The values with spin–orbit coupling rest on a further run, with no atom moved and the spins started along c. All the others leave it out.", "The hull is built from a list of measured and predicted phases of these elements, in the same method. Most of those were relaxed by a learned potential and then loosely by DFT, which in a few left the potential's cell as it was.", "In our tests the cohesive energies of 22 transition metals missed by 0.4 eV per atom on average, and a compound carries its elements' errors in proportion.", "The states at the Fermi level are averaged over about 0.1 eV.", "A label such as La1 counts that element's sites, in the structure's order.", "The formation energy is relative to double hcp La, fcc Pt and fcc Ag.", "Our list of phases has no other structure of this formula, so none was compared."], "caution": "Some of these results are doubtful; see the notes after them.", "structure": {"cell": {"a": 8.198, "c": 13.948}, "sites": [["La", "4c", 0, 0, 0], ["La", "16l", 0.1594, 0.6594, 0.1377], ["Pt", "8h", 0.3637, 0.8637, 0], ["Ag", "4a", 0, 0, 0.25]], "relaxed_in": "r²SCAN", "before_relaxation": {"source": "a calculated one from the Alexandria database", "space_group": "I4/mcm", "cell": {"a": 8.192, "c": 13.941}, "sites": [["La", "4c", 0, 0, 0], ["La", "16l", 0.1606, 0.6606, 0.1382], ["Pt", "8h", 0.3649, 0.8649, 0], ["Ag", "4a", 0, 0, 0.25]]}}, "values": {"formation_energy_eV_per_atom": -0.722, "energy_above_hull_meV_per_atom": 36, "cohesive_energy_eV_per_atom": 4.96, "band_gap_eV": 0.0, "states_at_fermi_level_per_eV_per_atom": 0.97, "unenhanced_sommerfeld_coefficient_mJ_per_K2_per_mol_of_atoms": 2.29, "density_g_per_cm3": 8.45, "volume_Å3_per_atom": 29.29, "magnetic_order": "ferromagnetic", "kind_of_order_is_decided_in_this_method": true, "net_moment_μB_per_formula_unit": 1.2, "formation_energy_with_spin_orbit_eV_per_atom": -0.716, "band_gap_with_spin_orbit_eV": 0.0, "states_at_fermi_level_with_spin_orbit_per_eV_per_atom": 0.97, "dimensions_of_bonding": 3, "is_polar": false, "nearest_neighbours_Å": {"La–Pt": 3.05, "La–Ag": 3.46}, "neighbours": {"La1": "4 Pt at 3.18 Å, 2 Ag at 3.49 Å and 8 La at 3.63 Å", "La2": "3 Pt (1 at 3.05 and 2 at 3.10 Å), 2 Ag at 3.46 Å and 5 La at 3.63 to 3.84 Å", "Pt": "8 La (2 at 3.05, 4 at 3.10 and 2 at 3.18 Å) and 1 Pt at 3.16 Å", "Ag": "10 La (8 at 3.46 and 2 at 3.49 Å)"}, "lowest_mixture_of_other_formulas": [{"formula": "La7Pt3", "space_group": "P6_3mc", "share_of_atoms": 0.625, "formation_energy_eV_per_atom": -0.844, "structure_is_from": "the Materials Project"}, {"formula": "La2PtAg", "space_group": "P2_1/m", "share_of_atoms": 0.25, "formation_energy_eV_per_atom": -0.792, "structure_is_by_analogy": true}, {"formula": "LaAg", "space_group": "Pnma", "share_of_atoms": 0.125, "formation_energy_eV_per_atom": -0.268, "structure_is_by_analogy": true}], "energy_above_that_mixture_meV_per_atom": 36}, "notes_on_the_results": {"notes": ["DFT often gives a metal weak moments that the real one lacks, so this one's may not be real."]}, "run_times": {"relaxation_and_ground_state": ["The learned potential PET-MAD, first guess at the structure, which DFT may not use (16 atoms): 17 s on 4 vCPUs (Intel Xeon).", "r²SCAN single point, 7 runs (16 atoms): from 27 s (75 k-points, light settings) to 2.1 min (75 k-points, spin-polarised, light settings) on 4 vCPUs (Intel Xeon), summing to 8.3 min.", "r²SCAN single point, 4 runs (16 atoms, spin-polarised): from 18 s (200 k-points) to 80 s (75 k-points, light settings) on 16 vCPUs, summing to 2.8 min.", "r²SCAN relaxation (16 atoms, 5×5×5 k-mesh, spin-polarised, 5 steps): 24 s on 16 vCPUs (AMD EPYC).", "r²SCAN single point with band energies (16 atoms, 200 k-points, bands at 61 k-points, spin-polarised): 71 s on 16 vCPUs (Intel Xeon).", "r²SCAN single point with density of states (16 atoms, 75 k-points, 600-point k-mesh for the density of states, spin-polarised): 21 s on 16 vCPUs (AMD EPYC).", "r²SCAN+SOC single point with density of states (16 atoms, 75 k-points, 600-point k-mesh for the density of states): 3.0 min on 16 vCPUs (Intel Xeon).", "Together these used 2.6 vCPU-hours."]}}